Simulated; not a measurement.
{"formula": "HgH2SCl2", "space_group": "Cmc2_1", "property": "Bader charges", "method": {"name": "r²SCAN+rVV10, with Bader's analysis of the density", "program": "our DFT code", "known_error": "In our tests on over 100 crystals, our DFT code's and VASP's mean charges of an element differed by 0.01 e in the median, and by about 0.3 e at most, in perchlorates, where our DFT code's match a calculation with all the electrons."}, "notes": ["A Bader charge is not an oxidation state: in a salt it's usually smaller, and in an alloy it also counts how the atoms share the space.", "Our own script averages the atoms' charges, and gives any maximum of the density on a bond between two like atoms of a non-metal or metalloid to those atoms.", "The values leave out spin–orbit coupling.", "The remaining notes are on the crystal's structure and ground state.", "The gap in r²SCAN+rVV10 is typically 20 to 30% too narrow, by our tests."], "structure": {"cell": {"a": 10.052, "b": 7.143, "c": 6.286}, "sites": [["Hg", "4a", 0, 0.1508, 0], ["H", "8b", 0.098, 0.298, 0.4187], ["S", "4a", 0, 0.3801, 0.3014], ["Cl", "8b", 0.171, 0.1133, 0.7004]], "relaxed_in": "r²SCAN+rVV10", "starting_structure": "a calculated one from the Alexandria database"}, "values": {"mean_charges_e": {"Hg": 0.85, "H": 0.14, "S": -0.02, "Cl": -0.56}, "mean_basin_volumes_Å3": {"Hg": 21.7, "H": 4.7, "S": 23.9, "Cl": 28.9}}, "ground_state": {"method": "r²SCAN+rVV10", "program": "our DFT code", "energy_above_hull_meV_per_atom": 28, "magnetic_order": "none"}, "run_times": {"this_property": ["Our DFT code, r²SCAN+rVV10 single point with Bader charges (12 atoms, 180 k-points): 33 s on 4 vCPUs (Intel Xeon)."]}}